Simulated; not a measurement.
{"formula": "Cs2SrUSe4", "space_group": "P2/m", "property": "effective masses", "method": {"name": "r²SCAN+rVV10 without spin–orbit coupling or phonons, as the bare bands' conductivity masses, averaged over each edge's carriers at 300 K", "program": "The DFT code and BoltzTraP2 26.3.1"}, "notes": ["A carrier's mass is the harmonic mean over directions.", "The distance to the next band is the least at one k-point, among the states within 0.1 eV of the edge.", "The moments are held in their order, which a real crystal may have lost at 300 K. Another order, even of nearly the same energy, can halve or double a heavy mass.", "Values are capped at 50 mₑ. A heavier mass is only rough, and the interpolation's noise can make it far too light.", "In reality an actinide's 5f bands are much changed by spin–orbit coupling and by correlation, which are left out, so the figures for any edge that is made of them are only a rough guide.", "The remaining notes are on the crystal's structure and ground state.", "A partly filled 5f shell has several states in r²SCAN, and a calculation can end in one that is up to 0.1 eV per atom above the lowest, with another gap and another ranking of the magnetic orders.", "The ground state's moments on uranium are the spins alone, without the orbital moments that spin–orbit coupling brings. The real moments on uranium, and their order, may be quite different, or they may vanish.", "r²SCAN puts the filled 5f levels of uranium too high and the empty ones too low, so the real gap may be much wider than r²SCAN's.", "r²SCAN+rVV10 can choose the wrong magnetic order, or give one to a crystal that really has none."], "caution": "Some of these results are doubtful; see the notes after them.", "structure": {"cell": {"a": 7.608, "b": 4.398, "c": 8.66, "beta": 106.87}, "sites": [["Cs", "1a", 0, 0, 0], ["Cs", "1e", 0.5, 0.5, 0], ["Sr", "1f", 0, 0.5, 0.5], ["U", "1g", 0.5, 0, 0.5], ["Se", "2m", 0.2581, 0, 0.691], ["Se", "2n", 0.2894, 0.5, 0.3118]], "relaxed_in": "r²SCAN+rVV10", "starting_structure": "a calculated one from the Alexandria database"}, "values": {"electron_mass_mₑ": 6.9, "electron_masses_by_direction_mₑ": {"along b": 2.8, "along c": 13, "normal to the bc plane": "over 50"}, "electron_density_of_states_mass_mₑ": 5.1, "effective_density_of_conduction_states_at_300_K_per_cm3": 2.9e+20, "distance_to_the_next_conduction_band_of_its_spin_eV": 0.19, "hole_mass_mₑ": 2.1, "hole_masses_by_direction_mₑ": {"along b": 0.7, "along c": "over 50", "normal to the bc plane": "over 50"}, "hole_density_of_states_mass_mₑ": 4.7, "effective_density_of_valence_states_at_300_K_per_cm3": 2.5e+20, "distance_to_the_next_valence_band_of_its_spin_eV": 0.33}, "ground_state": {"method": "r²SCAN+rVV10", "program": "dft", "energy_above_hull_meV_per_atom": 0, "magnetic_order": "antiferromagnetic"}, "notes_on_the_results": {"notes": ["Electrons: 2.81 mₑ along b, 12.9 along c and 1100 normal to the bc plane, with a harmonic mean of 6.91. Their density-of-states mass, with all bands and valleys, is 5.11 mₑ. At the edge's own wavevector, the next band of its spin lies 0.26 eV higher. Among the states within 0.1 eV of the edge, that vertical distance falls to about 0.19 eV.", "Holes: 0.70 mₑ along b, 610 along c and 8100 normal to the bc plane, with a harmonic mean of 2.10. Their density-of-states mass, with all bands and valleys, is 4.68 mₑ. At the edge's own wavevector, the next band of its spin lies 0.42 eV lower. Among the states within 0.1 eV of the edge, that vertical distance falls to about 0.33 eV.", "The gap of these bands, 0.62 eV, is well under HSE06's, 2.38, so their edges may be other states than the real ones, or have other shapes.", "The magnetic cell is twice as large as the crystal's primitive cell. That folds the bands, so the next band can be the same one, brought from another wavevector."], "on_the_method": {"known_error": "We have no test on magnets or on bands as narrow as its electrons', whose masses depend strongly on the functional, and whose real carriers often hop as small polarons."}}, "run_times": {"this_property": ["r²SCAN+rVV10 single point with band energies, 5 runs (16 atoms, 72 k-points, spin-polarised): from 77 s (bands at 33 k-points) to 2.7 min (bands at 320 k-points) on 16 vCPUs (Intel Xeon), summing to 10 min.", "BoltzTraP2, band interpolation and Boltzmann transport (16 atoms, 10 bands, 285 irreducible k-points): 3 s on 4 vCPUs (AMD EPYC).", "Together these used 2.7 vCPU-hours."]}}